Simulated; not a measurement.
{"formula": "NiIr", "space_group": "R-3m", "property": "plasma frequency and Fermi velocity", "method": {"name": "r²SCAN", "program": "The DFT code and BoltzTraP2 26.3.1", "known_error": "In our tests on 28 metals, its plasma frequencies missed the measured ones by 13% in the median and were mostly too high, most of all in the magnets Fe and FeSn, at 1.7 and 2.6 times the measured."}, "notes": ["BoltzTraP2 interpolated the bands from 826 irreducible k-points. The sums over the Fermi surface are at 300 K, without spin–orbit coupling. The plasma frequency is Drude's, unscreened. All electrons are taken to have one mean free path λ, which isn't calculated. Correlations that make electrons heavier are left out.", "These are the figures of the magnetic order that is given, and can change much with that order.", "The remaining notes are on the crystal's structure and ground state.", "r²SCAN can give a metal moments that are too large, or that the real one lacks, and can choose the wrong order."], "caution": "The crystal's structure or ground state is in some doubt; see the notes after the results.", "structure": {"cell": {"a": 2.651, "c": 12.544}, "sites": [["Ni", "3a", 0, 0, 0], ["Ir", "3b", 0, 0, 0.5]], "relaxed_in": "r²SCAN", "starting_structure": "a calculated one from the Materials Project"}, "values": {"plasma_frequency_eV": 7.23, "rms_fermi_velocity_1e5_m_per_s": 4.9, "resistivity_times_mean_free_path_1e-16_ohm_m2": 5.45, "lowest_plasma_frequency_eV": 5.98, "highest_plasma_frequency_eV": 7.78, "resistivity_times_mean_free_path_along_best_axis_1e-16_ohm_m2": 5.07, "resistivity_times_mean_free_path_along_worst_axis_1e-16_ohm_m2": 6.4, "spin_polarisation_of_current_percent": 13}, "ground_state": {"method": "r²SCAN", "program": "dft", "energy_above_hull_meV_per_atom": 42, "magnetic_order": "ferromagnetic", "kind_of_order_is_decided_in_this_method": false}, "notes_on_the_results": {"notes": ["The plasma frequency is 7.78 eV in the ab plane and 5.98 along c, with a root mean square of 7.23.", "The resistivity times λ is 5.07 × 10⁻¹⁶ Ω m² in the ab plane and 6.40 along c, with a harmonic mean of 5.45.", "The mean plasma frequency is 5.44 eV for the majority spin and 4.76 eV for the minority spin, which add in squares. In these sums the two spins have 0.45 and 0.61 states per eV and atom, with root-mean-square velocities of 5.67 and 4.25 × 10⁵ m/s. With one relaxation time, the current's spin polarisation is 13%, in favour of the majority spin.", "The remaining notes are on the crystal's structure and ground state.", "The crystal lies 42 meV per atom above another structure of this formula, one from Alexandria in space group I4_1/amd.", "The magnetic order is undecided, since the lowest states are too close to rank with confidence."]}, "run_times": {"this_property": ["r²SCAN single point with band energies, 3 runs (2 atoms, 10,976 k-points, spin-polarised): from 32 s (bands at 290 k-points) to 34 s (bands at 826 k-points) on 4 vCPUs (AMD EPYC), summing to 98 s.", "BoltzTraP2, band interpolation and Boltzmann transport, 2 runs (2 atoms, 11 bands): 25 s (290 irreducible k-points) and 27 s (826 irreducible k-points) on 4 vCPUs.", "Together these used 10 vCPU-minutes."]}}